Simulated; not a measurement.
{"formula": "Nb3Si", "space_group": "P4_2/n", "property": "optical response and colour of a metal", "method": {"name": "r²SCAN", "program": "dft", "known_error": "In our tests on 21 metals, its reflectance near 633 nm missed the measured one by 4 percentage points in the median, but by 19 to 28 in copper, TiN and AuAl₂, and in an earlier test by 38 in VN."}, "notes": ["The spectrum is that of independent particles, without local fields or spin–orbit coupling. The free electrons' damping isn't calculated, but taken as 0.1 eV. The transitions between bands are smeared by 0.1 eV, and their lifetimes, which would smooth peaks and dips, are left out.", "A reflectance is a flat surface's at normal incidence, and the colour is that of its mirror reflection in daylight. They and ε are means over polarisations. The film is free-standing and has that mean ε, and the sunlight is AM1.5G. The sphere is far smaller than the wavelength, and a value for a range is a mean over photon energy.", "The lowest plasmon is taken as the first energy at which ε₁ rises through zero with an ε₂ under 2, or under 5 if that zero is sharp. The strongest peak of energy loss can lie far higher. Over 8 eV ε₁ often grazes zero, so the plasmon can be many eV wide, and another zero could have counted. Its energy hasn't been tested against measurement."], "values": {"unscreened_plasma_energy_of_free_electrons_eV": 1.99, "polarisation_of_plasmon_and_onset": "none, as they are those of the mean ε", "lowest_plasmon_eV": 20.55, "interband_onset_eV": null, "reflectance_percent": {"450 nm": 54, "550 nm": 56, "633 nm": 58, "650 nm": 58}, "permittivity_at_633_nm": {"ε1": 0.41, "ε2": 27}, "interband_ε2": {"0.5 eV": 99, "0.75 eV": 67, "1 eV": 51, "1.25 eV": 39, "1.5 eV": 33, "2 eV": 26, "3 eV": 18, "5 eV": 11}, "colour_CIELAB": {"L*": 80, "a*": 1, "b*": 2, "C*": 2}, "sunlight_absorbed_by_an_opaque_piece_percent": 39, "daylight_through_a_10_nm_film_percent": 18, "width_of_hyperbolic_range_eV": 0.0, "absorption_of_a_small_sphere_in_water_um2_per_um3": {"400 to 700 nm": 12, "700 to 1350 nm": 4.0}, "mean_interband_ε2_from_800_to_2500_nm": 54}, "structure": {"origin_choice": 2, "cell": {"a": 10.227, "c": 5.206}, "sites": [["Nb", "8g", 0.0363, 0.5602, 0.2351], ["Nb", "8g", 0.1042, 0.2336, 0.0239], ["Nb", "8g", 0.153, 0.6652, 0.7158], ["Si", "8g", 0.0443, 0.2217, 0.5303]], "relaxed_in": "r²SCAN", "starting_structure": "a measured one from the Crystallography Open Database"}, "ground_state": {"method": "r²SCAN", "program": "dft", "energy_above_hull_meV_per_atom": 11, "magnetic_order": "none"}, "notes_on_the_results": {"notes": ["The mean ε₁ first rises through zero at 1.67 eV, but with an ε₂ of 30 that is too damped to count as a plasmon. The lowest zero that is sharp, or has little loss, is the plasmon at 20.55 eV.", "The mean ε₂ of the transitions between bands is already over 1 at 0.3 eV, the lowest energy that is looked at, so no onset is given. A clear window, in which it stays under 1 just above the plasmon, is looked for only where the plasmon lies under 5 eV.", "At 633 nm, depending on the polarisation, it reflects 59% across c and 56% along c, a contrast of 2 points by the unrounded values.", "The absorption of a small sphere of it in water has no strong, clear peak between 0.5 and 5 eV, but rises to 48 μm² per μm³ by 5 eV. The sphere's plasmon needs ε₁ near −3.5 and a small ε₂.", "From 2.26 eV to 3.97 eV, ε₁ is negative for one polarisation and positive for another, and that is the widest of several such stretches. But to count as hyperbolic it has to be larger in size than ε₂ in both, and no such range is 0.05 eV wide. Within that stretch it comes nearest at 3.56 eV, where ε is −2.0 + 16i across c and 0.93 + 15i along c."]}, "run_times": {"this_property": ["r²SCAN single point with independent-particle optics (32 atoms, 108 k-points, 280 empty bands): 73 min on 16 vCPUs (AMD EPYC)."]}}